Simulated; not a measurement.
{"formula": "NaCuF2", "space_group": "R-3m", "property": "relaxed structure and formation energy", "method": {"name": "r²SCAN", "program": "dft", "known_error": "On oxides and halides in our tests, it missed measured formation enthalpies by 0.07 eV per atom and volumes by 1% on average. Its competing phases and elements may have used any of our builds. Put on one zero, their energies agreed within 0.13 meV per atom in nine of ten, but about one magnetic run in fifty ended in another state."}, "notes": ["A learned potential took the relaxation's first steps, and DFT finished it. No distortion of lower symmetry was looked for, except any that an order of spins or orbitals brings, so the crystal may be unstable against one.", "The hull is built from a list of measured and predicted phases of these elements, in the same method. Most of those were relaxed by a learned potential and then loosely by DFT, which in a few left the potential's cell as it was.", "In our tests the cohesive energies of 22 transition metals missed by 0.4 eV per atom on average, and a compound carries its elements' errors in proportion.", "The formation energy is relative to bcc Na, fcc Cu and F₂ molecules.", "r²SCAN puts Cu's and Ag's filled d levels too high, so such a compound's gap is typically 1 to 2 eV too narrow, and can close."], "values": {"formation_energy_eV_per_atom": -2.099, "energy_above_hull_meV_per_atom": 100, "cohesive_energy_eV_per_atom": 3.78, "band_gap_eV": 2.25, "gap_is_direct": false, "least_direct_gap_eV": 2.98, "density_g_per_cm3": 3.73, "volume_Å3_per_atom": 13.87, "magnetic_order": "none", "dimensions_of_bonding": 3, "is_polar": false, "nearest_neighbours_Å": {"Cu–F": 1.81, "Na–F": 2.24}, "neighbours": {"Na": "6 F at 2.24 Å [NaF₆ octahedron]", "Cu": "2 F at 1.81 Å (180° apart)", "F": "1 Cu at 1.81 Å and 3 Na at 2.24 Å"}, "shortest_distances_of_other_pairs_Å": {"Na–Na": 3.25, "Cu–Cu": 3.25, "Na–Cu": 3.57}, "lowest_mixture_of_other_formulas": [{"formula": "Na2CuF4", "space_group": "P2_1/c", "share_of_atoms": 0.875, "formation_energy_eV_per_atom": -2.513, "structure_is_from": "the Materials Project"}, {"formula": "Cu", "share_of_atoms": 0.125}], "energy_above_that_mixture_meV_per_atom": 100}, "structure": {"cell": {"a": 3.249, "c": 18.208}, "sites": [["Na", "3a", 0, 0, 0], ["Cu", "3b", 0, 0, 0.5], ["F", "6c", 0, 0, 0.4007]], "relaxed_in": "r²SCAN", "before_relaxation": {"source": "a calculated one from the Alexandria database", "space_group": "R-3m", "cell": {"a": 3.34, "c": 18.373}, "sites": [["Na", "3a", 0, 0, 0], ["Cu", "3b", 0, 0, 0.5], ["F", "6c", 0, 0, 0.4003]]}}, "notes_on_the_results": {"notes": ["Through its 6 F, Na shares edges with 6 Na. That count leaves out Cu.", "Learned potentials relaxed some other structures of this formula and put them higher, and DFT didn't calculate them. The nearest is in space group P2_1/c, and is estimated to lie about 70 meV per atom higher.", "The relaxed crystal is itself among the listed phases, one built by analogy.", "No moments survive from a start with parallel spins.", "The band gap is indirect, from a point near k = (0.32, 0.35, 0.31) to Γ. The least direct gap lies at Γ. Here k is in the reciprocal axes of the conventional cell."]}, "run_times": {"relaxation_and_ground_state": ["The learned potential PET-MAD, first guess at the structure, which DFT may not use (4 atoms): 10 s on 4 vCPUs (AMD EPYC).", "r²SCAN single point, 2 runs (4 atoms): 7 s (196 k-points, spin-polarised) and 7 s (722 k-points) on 4 vCPUs (Intel Xeon).", "r²SCAN relaxation (4 atoms, 196 k-points, 6 steps): 9 s on 4 vCPUs (Intel Xeon).", "r²SCAN single point with band energies, 2 runs (4 atoms, 196 k-points): 5 s (bands at 14 k-points) and 8 s (bands at 151 k-points) on 4 vCPUs (Intel Xeon).", "Together these used 3.1 vCPU-minutes."]}}